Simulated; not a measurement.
{"molecule": "MoCl(OEt)", "what": "The cross section and rate for the ionisation of chloro(ethoxo)molybdenum by electrons, with its polarisability, in the gas", "formula": "C2H5ClMoO", "ligands": {"OEt": "ethoxo"}, "about": "Each species is calculated as one molecule in vacuum, in its lowest form found. Molecules are chosen to fill series, and some have never been made.", "series": ["The ions of MCl(OEt), in the gas", "The ions of MoClX, in the gas", "The ions of MoOₙCl(OEt), in the gas", "The ions of MoClₙ(OEt), in the gas"], "method": {"structure": "The lowest form found of the neutral, a quintet, from starts that the learned potential OrbMol-v2 proposed. It was relaxed in ωB97X-D3(BJ), in PySCF.", "cross_section": "The binary-encounter-Bethe (BEB) model of Kim and Rudd (Phys. Rev. A 50, 3954), a formula with no fitted constant, on the binding and kinetic energies of Hartree–Fock orbitals from PySCF 2.15.1. Those are in def2-TZVP. The level with the largest share (82%) of the orbital that ωB97X-D3(BJ)'s ion lacks is moved to ωB97M-V's vertical ionisation energy, as is any that lies above that, and the others keep Hartree–Fock's energies, which are often too deep. The rates depend strongly on those levels, so they're rougher than the peak. It's the total over all the ions that a collision gives, but leaves out excitation followed by autoionisation. Orbitals of like energies are listed together. Atoms beyond Ne have that basis uncontracted, and SBKJC core potentials, after Huo and Kim (Chem. Phys. Lett. 319, 576). Ionisation from those cores is left out.", "on_G₀W₀'s_levels": "The same sum, on ωB97X-D3(BJ)'s orbitals in that basis, with their binding energies from PySCF's G₀W₀ (density-fitted, by analytic continuation), and with no level moved. Each estimates a band of the photoelectron spectrum, without spin–orbit coupling, though beyond about 20 eV a real band often breaks up into satellites. Levels that DFT puts deeper than 40 eV only keep DFT's energies, and are marked so. A level's make-up is Löwdin's, in the free atoms' orbitals. Each spin has levels of its own, which only roughly stand for the ion's multiplets.", "dipole_and_polarisability": "ωB97M-V without its VV10 term, in PySCF, with all electrons in x2c-TZVPPall and diffuse functions. The polarisability is the electronic part alone, from the dipole in small static fields."}, "checks_against_measurements": ["On 1 measured peak cross section of a transition metal's compound, BEB on Hartree–Fock's levels is off by 0.30 Å² (2.0%), but that is too few to judge. BEB on G₀W₀'s levels is off by 9.7%.", "The rates, and the cross sections away from the peak, aren't checked.", "On 23 measured first photoelectron bands of transition metals' compounds (mostly closed shells), G₀W₀ is off by a mean of 0.25 eV (2.6%) and at most 0.7 eV, which passes the limit of 5% that was set beforehand. Their deeper levels aren't checked.", "On 16 measured polarisabilities (of hydrides, halides, three metallocenes and OsO4), ωB97M-V is off by a mean of 0.31 Å³ (3.6%), which passes the limit of 6% that was set beforehand, as do its trends. It had no case like this one, so this counts as unchecked."], "vertical_ionisation_energy_eV": {"ωB97M-V": 7.78, "PBE0-D3(BJ)": 7.76, "r²SCAN-D4": 7.66, "B2GP-PLYP-D3(BJ)": 7.69, "CCSD(T)": 7.77}, "Hartree–Fock_orbitals_[binding_eV,kinetic_eV,electrons]": [[9.1, 38.3, 1, "moved to the ionisation energy"], [10.0, 49.7, 1], [10.9, 45.2, 1], [11.3, 50.5, 1], [11.9, 27.1, 2], [12.0, 37.8, 1], [12.1, 41.7, 1], [12.5, 47.2, 2], [12.8, 36.7, 1], [13.1, 28.3, 1], [13.2, 32.6, 1], [13.7, 36.3, 1], [14.7, 33.9, 4], [16.4, 45.8, 2], [17.2, 39.8, 1], [17.5, 39.5, 1], [17.7, 29.2, 2], [22.9, 40.1, 2], [27.6, 39.7, 2], [28.2, 15.9, 2], [35.7, 70.4, 2], [46.5, 51.4, 1], [48.1, 50.3, 2], [54.1, 49.6, 3], [79.6, 33.1, 1], [84.6, 32.4, 1], [306.2, 436.0, 4], [558.9, 794.4, 2]], "BEB_cross_section_Å²": {"8 eV": 0.0222, "10 eV": 0.243, "12 eV": 0.633, "15 eV": 2.21, "20 eV": 5.42, "30 eV": 9.95, "50 eV": 13.7, "70 eV": 14.6, "100 eV": 14.4, "200 eV": 11.6, "500 eV": 6.87, "1000 eV": 4.18}, "its_peak": {"eV": 76, "Å²": 14.7}, "BEB_rate_coefficient_for_Maxwellian_electrons_m³_per_s": {"kT = 2 eV": {"value": 4.5e-16, "with_the_methods'_highest_and_lowest_ionisation_energies": [4.5e-16, 4.7e-16]}, "kT = 3 eV": {"value": 3.2e-15, "with_the_methods'_highest_and_lowest_ionisation_energies": [3.2e-15, 3.3e-15]}, "kT = 5 eV": {"value": 2e-14, "with_the_methods'_highest_and_lowest_ionisation_energies": [2e-14, 2e-14]}, "kT = 10 eV": {"value": 1e-13, "with_the_methods'_highest_and_lowest_ionisation_energies": [1e-13, 1e-13]}}, "on_G₀W₀'s_levels": {"G₀W₀_levels_[binding_eV,kinetic_eV,electrons,make-up]": [[7.9, 45.7, 1, "48% Mo 4d, 22% Mo 5s"], [8.3, 46.5, 1, "60% Mo 4d"], [9.1, 51.7, 2, "84% Mo 4d"], [10.8, 45.1, 1, "46% O 2p, 30% Cl 3p"], [11.1, 41.0, 1, "37% O 2p, 37% Cl 3p"], [11.2, 23.8, 1, "89% Cl 3p"], [11.2, 40.6, 1, "37% Cl 3p, 33% O 2p"], [11.3, 42.7, 1, "31% O 2p, 29% Cl 3p"], [11.4, 39.7, 1, "40% Cl 3p, 28% O 2p"], [11.7, 30.3, 1, "67% Cl 3p"], [12.0, 36.3, 1, "43% Cl 3p, 27% Mo 4d"], [12.2, 29.0, 1, "74% Cl 3p"], [12.6, 32.1, 1, "56% Cl 3p"], [13.9, 33.9, 4, "45% C 2p, 33% H 1s"], [15.0, 43.7, 2, "48% C 2p, 32% O 2p"], [16.0, 41.9, 2, "38% C 2p, 35% O 2p"], [16.5, 28.7, 2, "57% C 2p, 24% H 1s"], [20.7, 41.7, 2, "31% C 2s, 30% H 1s"], [23.8, 16.0, 2, "90% Cl 3s"], [24.3, 41.3, 2, "49% C 2s, 26% H 1s"], [30.4, 70.5, 2, "63% O 2s"], [43.6, 50.8, 2, "100% Mo 4p", "DFT's"], [44.6, 49.5, 1, "96% Mo 4p", "DFT's"], [46.8, 49.9, 3, "99% Mo 4p", "DFT's"], [71.3, 33.2, 1, "99% Mo 4s", "DFT's"], [73.7, 33.0, 1, "99% Mo 4s", "DFT's"], [280.4, 435.5, 4, "99% C 1s", "DFT's"], [523.1, 793.8, 2, "100% O 1s", "DFT's"]], "BEB_cross_section_Å²": {"8 eV": 0.00857, "10 eV": 0.435, "12 eV": 1.26, "15 eV": 3.45, "20 eV": 7.25, "30 eV": 12.3, "50 eV": 16.3, "70 eV": 17.1, "100 eV": 16.6, "200 eV": 13.2, "500 eV": 7.75, "1000 eV": 4.7}, "its_peak": {"eV": 72, "Å²": 17.1}, "BEB_rate_coefficient_for_Maxwellian_electrons_m³_per_s": {"kT = 2 eV": 7.1e-16, "kT = 3 eV": 4.8e-15, "kT = 5 eV": 2.7e-14, "kT = 10 eV": 1.3e-13}, "agreement": "Its first level, at 7.90 eV, is 1% above ωB97M-V's vertical ionisation energy. Its peak is 17% above that on Hartree–Fock's levels, and its rate at kT = 3 eV is 50% above theirs."}, "in_ωB97M-V": {"dipole_moment_D": 3.13, "mean_polarisability_Å³": 13.5}, "atoms_in_ωB97X-D3(BJ)_Å": "Mo 0.000 0.000 0.000; Cl 0.664 2.033 -0.827; C 2.452 -2.147 -0.157; C 1.184 -2.633 -0.842; O 0.083 -1.769 -0.626; H 3.274 -2.845 -0.335; H 2.302 -2.067 0.924; H 2.753 -1.168 -0.542; H 0.902 -3.623 -0.468; H 1.347 -2.720 -1.922", "run_times": ["ωB97X-D3(BJ) relaxations of a neutral species, with its vibrations, and its single points in four functionals and with spin–orbit coupling, and its ions at that structure, its Hartree–Fock orbitals and its dipole in small fields, in PySCF (10 atoms): 1,209 s on 8 vCPUs (AMD EPYC).", "ωB97X-D3(BJ) single points of a neutral and its cation, with the neutral's Hartree–Fock orbitals and G0W0 levels, in PySCF (10 atoms): 127 s on 4 vCPUs (Intel Xeon)."]}